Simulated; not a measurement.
{"formula": "Pb2MgCl6", "space_group": "P4_2/mnm", "property": "Bader charges", "method": {"name": "r²SCAN+rVV10, with Bader's analysis of the density", "program": "our DFT code", "known_error": "In our tests on over 100 crystals, our DFT code's and VASP's mean charges of an element differed by 0.01 e in the median, and by about 0.3 e at most, in perchlorates, where our DFT code's match a calculation with all the electrons."}, "notes": ["A Bader charge is not an oxidation state: in a salt it's usually smaller, and in an alloy it also counts how the atoms share the space.", "Our own script averages the atoms' charges, and gives any maximum of the density on a bond between two like atoms of a non-metal or metalloid to those atoms.", "The values leave out spin–orbit coupling.", "The remaining notes are on the crystal's structure and ground state.", "Without spin–orbit coupling, the gap in r²SCAN+rVV10 of a halide of Tl or Pb is typically about 10% too narrow.", "With spin–orbit coupling a gap in r²SCAN+rVV10 is usually too narrow, so it needn't be nearer the real one than the gap without."], "structure": {"cell": {"a": 6.446, "c": 12.471}, "sites": [["Pb", "4e", 0, 0, 0.3341], ["Mg", "2a", 0, 0, 0], ["Cl", "4f", 0.2777, 0.2777, 0], ["Cl", "8j", 0.3135, 0.3135, 0.3521]], "relaxed_in": "r²SCAN+rVV10", "starting_structure": "a calculated one from the Alexandria database"}, "values": {"mean_charges_e": {"Pb": 1.36, "Mg": 1.75, "Cl": -0.74}, "mean_basin_volumes_Å3": {"Pb": 24.4, "Mg": 5.6, "Cl": 33.8}}, "ground_state": {"method": "r²SCAN+rVV10", "program": "our DFT code", "energy_above_hull_meV_per_atom": 76, "magnetic_order": "none"}, "run_times": {"this_property": ["Our DFT code, r²SCAN+rVV10 single point with Bader charges (18 atoms, 72 k-points): 46 s on 4 vCPUs (Intel Xeon)."]}}